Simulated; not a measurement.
{"formula": "C20H14N6PdS4", "space_group": "P-1", "property": "spin–orbit splittings at the band edges", "method": {"name": "r²SCAN with spin–orbit coupling", "program": "dft", "known_error": "In our tests on 11 semiconductors with no atom heavier than tellurium, r²SCAN's split-off energies were typically 5% under the measured ones (in Carrier and Wei, arXiv:cond-mat/0403409), while its gaps are usually too narrow, and its spin splittings have had only one test against measurement (Sakano et al., arXiv:1205.3005)."}, "notes": ["The bands, and so the gap, were made self-consistent with spin–orbit coupling, with no atom moved.", "The crystal has an inversion, which with time reversal keeps every level twofold, so no band's spins are split.", "Coordinates of k are in the reciprocal axes of the conventional cell."], "caution": "The crystal's structure or ground state is in some doubt; see the notes after the results.", "values": {"r²SCAN_gap_without_the_coupling_eV": 0.5, "r²SCAN_gap_with_the_coupling_eV": 0.5, "valence_top_at": "zone-boundary point k = (0, 0, 0.5)", "conduction_bottom_at": "zone-boundary point k = (0.5, 0, 0)", "valence_spin_splitting_meV": 0, "valence_spin_splitting_coefficient_α_eV_Å": 0, "conduction_spin_splitting_meV": 0, "conduction_spin_splitting_coefficient_α_eV_Å": 0}, "structure": {"cell": {"a": 6.357, "b": 7.414, "c": 11.079, "alpha": 87.32, "beta": 82.73, "gamma": 84.46}, "sites": [["Pd", "1a", 0, 0, 0], ["C", "2i", 0.0358, 0.5403, 0.1632], ["C", "2i", 0.0584, 0.4616, 0.944], ["C", "2i", 0.0752, 0.3835, 0.7338], ["C", "2i", 0.0892, 0.8172, 0.6102], ["C", "2i", 0.1062, 0.8656, 0.7301], ["C", "2i", 0.2685, 0.3841, 0.9408], ["C", "2i", 0.295, 0.8216, 0.7784], ["C", "2i", 0.3742, 0.311, 0.836], ["C", "2i", 0.4, 0.2409, 0.6221], ["C", "2i", 0.4672, 0.7201, 0.7125], ["N", "2i", 0.0782, 0.7747, 0.5119], ["N", "2i", 0.278, 0.3118, 0.7342], ["N", "2i", 0.3908, 0.3697, 0.337], ["H", "2i", 0.0067, 0.3779, 0.6495], ["H", "2i", 0.1962, 0.4822, 0.1707], ["H", "2i", 0.2893, 0.2039, 0.5623], ["H", "2i", 0.3535, 0.3747, 0.0196], ["H", "2i", 0.4939, 0.3465, 0.5782], ["H", "2i", 0.4932, 0.8753, 0.354], ["H", "2i", 0.4633, 0.75, 0.1704], ["S", "2i", 0.1176, 0.0309, 0.186], ["S", "2i", 0.3318, 0.8772, 0.924]], "relaxed_in": "r²SCAN+rVV10", "starting_structure": "a measured one from the Crystallography Open Database"}, "ground_state": {"method": "r²SCAN+rVV10", "program": "dft", "energy_above_hull_meV_per_atom": 277, "magnetic_order": "none"}, "notes_on_the_results": {"notes": ["Without the coupling, neither edge is a threefold level that lies clear of the other bands, so no split-off energy is given.", "The remaining notes are on the crystal's structure and ground state.", "Its volume ends 6% smaller than in the measured structure from which it began. The calculation leaves out thermal and zero-point expansion.", "In our tests on crystals of molecules, so narrow a gap in r²SCAN+rVV10 was typically 25 to 40% narrower than HSE06's."]}, "run_times": {"this_property": ["r²SCAN single point, 2 runs (45 atoms): 8 s (18 k-points) and 18 s (80 k-points) on 16 vCPUs (AMD EPYC).", "r²SCAN single point with band energies, 2 runs (45 atoms, 48 k-points): 22 s (bands at 45 k-points) and 25 s (bands at 152 k-points) on 16 vCPUs (AMD EPYC).", "r²SCAN+SOC single point with band energies (45 atoms, 32 k-points, with a search for the band edges over many further k-points): 34 s on 16 vCPUs (AMD EPYC).", "Together these used 29 vCPU-minutes."]}}